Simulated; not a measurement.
{"formula": "VCoRh2", "space_group": "P4/mmm", "property": "relaxed structure and formation energy", "method": {"name": "r²SCAN", "program": "dft", "known_error": "On magnetic metals in our tests, it missed measured formation enthalpies by 0.08 eV per atom and volumes by 2% on average. Its competing phases and elements may have used any of our builds. Put on one zero, their energies agreed within 0.13 meV per atom in nine of ten, but about one magnetic run in fifty ended in another state."}, "notes": ["A learned potential took the relaxation's first steps, and DFT finished it. No distortion of lower symmetry was looked for, except any that an order of spins or orbitals brings, so the crystal may be unstable against one.", "The hull is built from a list of measured and predicted phases of these elements, in the same method. Most of those were relaxed by a learned potential and then loosely by DFT, which in a few left the potential's cell as it was.", "In our tests the cohesive energies of 22 transition metals missed by 0.4 eV per atom on average, and a compound carries its elements' errors in proportion.", "The states at the Fermi level are averaged over about 0.1 eV.", "The formation energy is relative to bcc V, ferromagnetic fcc Co (lower in r²SCAN than its usual form) and fcc Rh.", "Our list of phases has no other structure of this formula, so none was compared.", "r²SCAN puts the magnetic metals Cr, Fe and Co too low in energy beside many of their compounds, so one that has been made can seem unstable, most of all where that element is among its competing phases. In our tests, the formation energies of CoSb, Co₂P, Zr₂Co, HfCo₂, FeGe, FeSi and Cr₃Si lay about 0.1 to 0.2 eV per atom above measured ones, but those of Pt's alloys with Cr or Fe (CrPt₃, FePt, FePt₃ and Fe₃Pt) lay about as far below.", "r²SCAN can give a metal moments that are too large, or that the real one lacks, and can choose the wrong order."], "structure": {"cell": {"a": 3.803, "c": 3.577}, "sites": [["V", "1a", 0, 0, 0], ["Co", "1c", 0.5, 0.5, 0], ["Rh", "2e", 0, 0.5, 0.5]], "relaxed_in": "r²SCAN", "before_relaxation": {"source": "a calculated one from the Alexandria database", "space_group": "P4/mmm", "cell": {"a": 3.763, "c": 3.645}, "sites": [["V", "1a", 0, 0, 0], ["Co", "1c", 0.5, 0.5, 0], ["Rh", "2e", 0, 0.5, 0.5]]}}, "values": {"formation_energy_eV_per_atom": -0.295, "energy_above_hull_meV_per_atom": 27, "cohesive_energy_eV_per_atom": 5.37, "band_gap_eV": 0.0, "states_at_fermi_level_per_eV_per_atom": 0.61, "unenhanced_sommerfeld_coefficient_mJ_per_K2_per_mol_of_atoms": 1.43, "density_g_per_cm3": 10.13, "volume_Å3_per_atom": 12.93, "magnetic_order": "ferrimagnetic", "kind_of_order_is_decided_in_this_method": true, "net_moment_μB_per_formula_unit": 1.59, "dimensions_of_bonding": 3, "is_polar": false, "nearest_neighbours_Å": {"Co–Rh": 2.61, "V–Rh": 2.61}, "neighbours": {"V": "8 Rh at 2.61 Å and 4 Co at 2.69 Å [cuboctahedron]", "Co": "8 Rh at 2.61 Å and 4 V at 2.69 Å [cuboctahedron]", "Rh": "4 V at 2.61 Å, 4 Co at 2.61 Å and 4 Rh at 2.69 Å [cuboctahedron]"}, "shortest_distances_of_other_pairs_Å": {"V–V": 3.58, "Co–Co": 3.58}, "lowest_mixture_of_other_formulas": [{"formula": "VRh3", "space_group": "P6_3/mmc", "share_of_atoms": 0.5, "formation_energy_eV_per_atom": -0.424, "structure_is_from": "the Materials Project"}, {"formula": "VRh", "space_group": "Cmmm", "share_of_atoms": 0.25, "formation_energy_eV_per_atom": -0.442, "structure_is_from": "the Materials Project"}, {"formula": "Co", "share_of_atoms": 0.25}], "energy_above_that_mixture_meV_per_atom": 27}, "notes_on_the_results": {"notes": ["The VRh₃ in the mixture lies 9 meV per atom below a measured form, which is in space group Pm-3m (COD 1523066)."]}, "run_times": {"relaxation_and_ground_state": ["The learned potential PET-OMat, first guess at the structure, which DFT may not use (4 atoms): 8 s on 4 vCPUs (AMD EPYC).", "r²SCAN single point (4 atoms, 180 k-points, spin-polarised): 11 s on 4 vCPUs (AMD EPYC).", "r²SCAN relaxation (4 atoms, 686 k-points, spin-polarised, 6 steps): 19 s on 4 vCPUs (AMD EPYC).", "r²SCAN relaxation, 5 runs (spin-polarised): from 9 s (8 atoms, 350 k-points, 5 steps) to 26 s (8 atoms, 2,156 k-points, 4 steps) on 16 vCPUs (AMD EPYC), summing to 97 s.", "r²SCAN single point, 11 runs (light settings): from 7 s (4 atoms, 864 k-points) to 31 s (16 atoms, 216 k-points, spin-polarised) on 4 vCPUs (AMD EPYC), summing to 3.4 min.", "r²SCAN single point (8 atoms, 2,156 k-points, spin-polarised): 27 s on 16 vCPUs (AMD EPYC).", "r²SCAN single point with band energies (4 atoms, 4,312 k-points, bands at 356 k-points, spin-polarised): 15 s on 16 vCPUs (AMD EPYC).", "Together these used 53 vCPU-minutes."]}}